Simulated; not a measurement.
{"formula": "NaBaAsF6", "space_group": "P312", "property": "refractive index and optical absorption", "method": {"name": "r²SCAN by independent particles, moved to HSE06's gap, without excitons, local fields, phonons or spin–orbit coupling", "program": "dft", "known_error": "In our tests on 54 crystals with direct gaps over 1.2 eV, it missed the refractive index measured below the gap by 3% on average, while Abbe numbers were about a quarter too high, and absorption near the edge was often only half the measured."}, "notes": ["The onsets rest on HSE06's gap, which is too narrow in such halides, and leave out excitons, which lower a real edge and so take back part of that error. In our tests on five, that gap lay from 1.5 eV under the measured edge of absorption to 0.3 above it.", "The remaining notes are on the crystal's structure and ground state.", "The gap of a halide in r²SCAN is typically 25 to 35% too narrow, by our tests."], "values": {"refractive_index_at_long_wavelengths": 1.56, "electronic_permittivity": 2.42, "refractive_index_at_589_nm": 1.58, "birefringence_at_long_wavelengths": 0.001, "birefringence_at_589_nm": 0.0, "abbe_number": 38, "onset_of_direct_absorption_at_1_per_μm_eV": 5.94, "onset_above_band_gap_eV": 0.03, "onset_of_direct_absorption_at_10_per_μm_eV": 6.16, "direct_absorption_at_589_nm_per_μm": 0, "efficiency_of_an_ideal_solar_cell_0.5_μm_thick_by_direct_absorption_percent": 0.0}, "structure": {"cell": {"a": 5.705, "c": 5.519}, "sites": [["Na", "1a", 0, 0, 0], ["Ba", "1d", "1/3", "2/3", 0.5], ["As", "1e", "2/3", "1/3", 0], ["F", "6l", 0.361, 0.0448, 0.7886]], "relaxed_in": "r²SCAN", "starting_structure": "a calculated one from the Alexandria database"}, "ground_state": {"method": "r²SCAN", "program": "dft", "energy_above_hull_meV_per_atom": 116, "magnetic_order": "none"}, "notes_on_the_results": {"notes": ["Every transition is moved up by 0.96 eV, which makes the least direct gap 5.94 eV, as in HSE06. The band gap in HSE06 is 5.91 eV, and without phonons nothing is absorbed between the two.", "The transition across r²SCAN's least direct gap, at A, is allowed: its Kane energy 2|p|²/m is 1.74 eV, as a mean over polarisations (0.00 across c and 5.2 along c).", "Some polarisation reaches 1 per μm at 5.94 eV, and at 6.13 eV all of them do, a spread of 0.20 eV. By axis, it is first reached at 6.13 eV across c and 5.94 eV along c.", "Up to 13 eV, the mean ε₂, smoothed by 0.1 eV, has peaks of 5.8 at 6.8 eV, 0.25 at 8.4 eV and 4.6 at 10.4 eV."]}, "run_times": {"this_property": ["HSE06 single point with band energies (9 atoms, 4×4×4 k-mesh, bands at 2 k-points): 29 s on 16 vCPUs (Intel Xeon).", "r²SCAN single point with independent-particle optics (9 atoms, 5×5×5 k-mesh, 75 bands, k·p interpolation between the k-points): 30 s on 4 vCPUs (Intel Xeon).", "r²SCAN single point with independent-particle optics (9 atoms, 5×5×5 k-mesh, 1 k-point for the optics, 25 empty bands): 19 s on 4 vCPUs (Intel Xeon).", "Together these used 11 vCPU-minutes."]}}